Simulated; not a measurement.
{"formula": "LuAu2In", "space_group": "Fm-3m", "property": "Bader charges", "method": {"name": "r²SCAN, with Bader's analysis of the density", "program": "our DFT code", "known_error": "In our tests on over 100 crystals, our DFT code's and VASP's mean charges of an element differed by 0.01 e in the median, and by about 0.3 e at most, in perchlorates, where our DFT code's match a calculation with all the electrons."}, "notes": ["A Bader charge is not an oxidation state: in a salt it's usually smaller, and in an alloy it also counts how the atoms share the space.", "Our own script averages the atoms' charges, and gives any maximum of the density on a bond between two like atoms of a non-metal or metalloid to those atoms.", "Electrons between the atoms, as in an electride, count as an atom's unless the density has a maximum there.", "The values leave out spin–orbit coupling."], "values": {"mean_charges_e": {"Lu": 1.75, "Au": -1.11, "In": 0.47}, "mean_basin_volumes_Å3": {"Lu": 14.0, "Au": 24.2, "In": 18.4}}, "structure": {"cell": {"a": 6.863}, "sites": [["Lu", "4a", 0, 0, 0], ["Au", "8c", 0.25, 0.25, 0.25], ["In", "4b", 0.5, 0.5, 0.5]], "relaxed_in": "r²SCAN", "starting_structure": "a measured one from the Crystallography Open Database"}, "ground_state": {"method": "r²SCAN", "program": "our DFT code", "energy_above_hull_meV_per_atom": 10, "magnetic_order": "none"}, "run_times": {"this_property": ["Our DFT code, r²SCAN single point with Bader charges (4 atoms, 14×14×14 k-mesh): 12 s on 4 vCPUs (AMD EPYC)."]}}